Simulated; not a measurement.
{"formula": "CrMnFe", "space_group": "P-3m1", "property": "Bader charges", "method": {"name": "r²SCAN, with Bader's analysis of the density", "program": "our DFT code", "known_error": "In our tests on over 100 crystals, our DFT code's and VASP's mean charges of an element differed by 0.01 e in the median, and by about 0.3 e at most, in perchlorates, where our DFT code's match a calculation with all the electrons."}, "notes": ["A Bader charge is not an oxidation state: in a salt it's usually smaller, and in an alloy it also counts how the atoms share the space.", "Our own script averages the atoms' charges, and gives any maximum of the density on a bond between two like atoms of a non-metal or metalloid to those atoms.", "Electrons between the atoms, as in an electride, count as an atom's unless the density has a maximum there.", "The remaining notes are on the crystal's structure and ground state.", "r²SCAN puts the magnetic metals Cr, Fe and Co too low in energy beside many of their compounds, so one that has been made can seem unstable, most of all where that element is among its competing phases.", "r²SCAN can give a metal moments that are too large, or that the real one lacks, and can choose the wrong order.", "r²SCAN's large moments on Mn made several metals' volumes over 5% too large in our tests."], "values": {"mean_charges_e": {"Cr": 0.18, "Mn": 0.04, "Fe": -0.22}, "mean_basin_volumes_Å3": {"Cr": 12.4, "Mn": 12.5, "Fe": 12.9}}, "structure": {"cell": {"a": 4.085, "c": 5.233}, "sites": [["Cr", "2d", "1/3", "2/3", 0.0854], ["Mn", "2c", 0, 0, 0.2476], ["Fe", "2d", "1/3", "2/3", 0.5698]], "relaxed_in": "r²SCAN", "starting_structure": "a calculated one from the Alexandria database"}, "ground_state": {"method": "r²SCAN", "program": "our DFT code", "energy_above_hull_meV_per_atom": 104, "magnetic_order": "antiferromagnetic"}, "run_times": {"this_property": ["Our DFT code, r²SCAN single point with Bader charges (12 atoms, 576 k-points, spin-polarised): 24 s on 16 vCPUs (Intel Xeon)."]}}